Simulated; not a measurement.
{"title": "First ligand exchange, on hydroxylated α-Al₂O₃(0001), with 15.3 bridging OH per nm²: Hf(NEt₂)₄ binds at O–H and loses NEt₂ as HNEt₂", "sort": "first ligand exchange", "process": "Steps of this sort occur in a precursor's half-cycle of atomic layer deposition. These molecules and this surface are one of many combinations that were calculated for comparison, and need not be a working process.", "equation": "O–H* + Hf(NEt₂)₄ → O–Hf(NEt₂)₃* + HNEt₂", "notation": "A star marks what is bound to the surface. NEt₂ is diethylamido.", "surface": "hydroxylated α-Al₂O₃(0001), with 15.3 bridging OH per nm²", "molecules": ["Hf(NEt₂)₄, tetrakis(diethylamido)hafnium", "HNEt₂, diethylamine"], "series": [{"series": "on several surfaces: Hf(NEt₂)₄ binds at X–H and loses NEt₂ as HNEt₂", "what_changes": "the surface", "here": "hydroxylated α-Al₂O₃(0001), with 15.3 bridging OH per nm²"}, {"series": "on hydroxylated α-Al₂O₃(0001), with 15.3 bridging OH per nm²: M(NEt₂)₄ binds at O–H and loses NEt₂ as HNEt₂", "what_changes": "the central atom M", "here": "Hf"}, {"series": "on hydroxylated α-Al₂O₃(0001), with 15.3 bridging OH per nm²: HfL₄ binds at O–H and loses L as HL", "what_changes": "the ligand L", "here": "NEt₂"}], "method": {"slab": "The slab was cut from the bulk crystal, with 4 Al–O₃–Al layers, of which the lowest is held. Each outer Al was replaced by three H. Its back is bare and relaxed. The cell has r²SCAN+rVV10's own lattice constants. For this record DFT relaxed all but the 35 held atoms of the slab's 154 (Al₄₉H₂₁O₈₄), in a periodic cell of 12.58 by 12.58 Å at 120° (1.37 nm²) that is 27.5 Å high.", "dft": "Plane-wave PAW DFT in our DFT code, with a cutoff of 540 eV (around which the plane waves fade out), the Γ point alone, Gaussian smearing of 0.01 eV and a dipole correction. Each gas is one molecule in a box, at the same cutoff. Structures were converged on r²SCAN+rVV10's own forces, to 0.03 eV/Å unless a doubt says otherwise, by our optimiser, in which a learned potential only chooses the next point. Each energy is then a single point with a search for lower electronic states, magnetic ones included. The values in HSE06-D3(BJ), rev-vdW-DF2, RPBE and ωB97M-V are such single points on r²SCAN+rVV10's structures, and not those methods' own minima or saddles. RPBE has no dispersion term, so can put a state that dispersion binds, as it does a large adsorbed molecule, far too high.", "search": "Paths were searched with the potential PET-MAD (PET-MAD-S 1.6, learned from r²SCAN without spin), with D3(BJ) added. From 28 choices of reacting atoms it relaxed 288 poses with the bonds half made, tried to climb from 34 of them to saddles, and drove the bonds from 20 other starts, and found 45 paths, repeats included. The choices were of these sorts: at an OH bonded to two Al, with that group's own hydrogen; at an OH bonded to two Al, with the proton of a neighbour, an OH bonded to two Al; at an OH bonded to two Al, with that group's own hydrogen, from a start that also touches an OH bonded to two Al. A second learned potential made 192 further searches for saddles and relaxed 200 poses of the adsorbed gas. 7 of the lowest paths were then tried in DFT. The record gives one that runs downhill from the gas if there is one, and otherwise the lowest, preferring those without side reactions. Each saddle has a negative curvature in DFT, and was followed down on both sides. A lower path, or another reaction altogether, may exist. Any barrier between the gas and the path's start wasn't searched for in DFT.", "zero_point_terms": "They are harmonic, from the vibrations of 18 atoms at and around the reacting bonds, with all the others held. Each is for r²SCAN+rVV10's own states, and needn't suit a method whose value is between others. None is given for a value whose free molecule isn't wholly among those atoms.", "warnings": "The optimiser's points go through the program's interface for dynamics, which can warn of a trajectory's energy whenever the search jumps to an unrelated structure. A real change of electronic state at a given structure shows against its single point, and is then listed as a doubt."}, "known_errors": ["This sort of step missed our check against measurements. Against 4 measured apparent activation energies, of silanes with silica's OH and of water with Al–CH₃, with zero-point terms added, r²SCAN+rVV10 was off by 0.27 eV on average (31% of their mean size), and too low in 2. On the same structures the error was 0.26 eV (30%) in HSE06-D3(BJ), 0.28 eV (33%) in rev-vdW-DF2, 0.48 eV (56%) in RPBE. Of 5 differences over 0.3 eV between those cases, r²SCAN+rVV10 had the right sign in 3, and was off by 0.45 eV (55%) on average. One reference was measured in supercritical CO₂, and one is our slope through two measured rates. No barrier of a metal precursor, or on a nitride, was checked. As a rough test of energies, one molecule's ligand exchanges in r²SCAN+rVV10 released this share of a whole cycle's measured heat, which includes the film's condensation: 72% for Al₂O₃.", "In 97 random steps of this kind, searched with one potential, a second search with twice the tries found a path more than 0.1 eV lower, or one with no barrier, in 16, where barriers averaged 0.9 eV. Three slower ones hadn't ended, and neither search can find a mechanism that wasn't among its routes.", "On our structures, mostly of non-metals, VASP's single points repeated 133 of r²SCAN+rVV10's barriers to 0.008 eV on average (1% of their mean size), and 159 reaction energies to 0.012 eV (1%). A finer k-mesh moved such values by under 0.01 eV on average (under 1%), and by 0.17 eV at most.", "Energies are electronic ones, extrapolated to no smearing, with no zero-point, thermal or entropy terms and no spin–orbit coupling. They hold for this slab and coverage, and the slab's size wasn't varied for this case."], "doubts": ["Some of these results are doubtful; see the notes after them."], "reacting_bonds": {"site_and_mechanism": "at an OH bonded to two Al, with the proton of a neighbour, an OH bonded to two Al", "bonds_to_form": ["H141–N173", "Hf155–O114"], "bonds_to_break": ["O121–H141"], "bonds_free_to_break_or_stay": ["Hf155–N173"]}, "outcome": "One saddle was found on the path.", "values": [{"quantity": "barrier", "definition": "The energy of the saddle less that of the adsorbed complex. The path itself starts 0.43 eV above the latter, and no barrier between those two was calculated.", "eV": {"r²SCAN+rVV10": 0.71, "HSE06-D3(BJ)": 0.75, "rev-vdW-DF2": 0.74, "RPBE": 2.18, "ωB97M-V": 0.72}, "agreement": "The slab's 4 methods with dispersion span 0.04 eV, or 6% of r²SCAN+rVV10's value.", "zero_point_term_to_add_eV": {"r²SCAN+rVV10": -0.1}}, {"quantity": "saddle's energy from the gas", "definition": "The energy of the saddle less that of the reactants apart. It's negative where the saddle lies below the gas's level.", "eV": {"r²SCAN+rVV10": -0.51, "HSE06-D3(BJ)": -0.61, "rev-vdW-DF2": -0.26, "RPBE": 2.87, "ωB97M-V": -0.6}, "agreement": "The slab's 4 methods with dispersion agree on the sign, and span 0.35 eV, or 69% of r²SCAN+rVV10's value. RPBE, without dispersion, has the opposite sign to r²SCAN+rVV10."}, {"quantity": "reverse barrier", "definition": "The energy of the saddle less that of the path's end.", "eV": {"r²SCAN+rVV10": 0.01, "HSE06-D3(BJ)": 0.02, "rev-vdW-DF2": 0.02, "RPBE": 0.09, "ωB97M-V": 0.06}, "agreement": "The slab's 4 methods with dispersion span 0.05 eV.", "zero_point_term_to_add_eV": {"r²SCAN+rVV10": -0.09}}, {"quantity": "largest rise", "definition": "Each method's own largest rise from one state to a later one, between the reactants and the products, among the states that it calculated. In r²SCAN+rVV10 it's from the adsorbed complex to the saddle.", "eV": {"r²SCAN+rVV10": 0.71, "HSE06-D3(BJ)": 0.75, "rev-vdW-DF2": 0.74, "RPBE": 2.87, "ωB97M-V": 0.72}, "agreement": "The slab's 4 methods with dispersion span 0.04 eV, or 6% of r²SCAN+rVV10's value.", "zero_point_term_to_add_eV": {"r²SCAN+rVV10": -0.1}}, {"quantity": "adsorption energy", "definition": "The energy of the adsorbed complex less that of the reactants apart. It's negative where the gas binds, before it reacts. Only places near the reacting sites were searched.", "eV": {"r²SCAN+rVV10": -1.21, "HSE06-D3(BJ)": -1.36, "rev-vdW-DF2": -1.01, "RPBE": 0.69, "ωB97M-V": -1.32}, "agreement": "The slab's 4 methods with dispersion agree on the sign, and span 0.35 eV, or 29% of r²SCAN+rVV10's value. RPBE, without dispersion, has the opposite sign to r²SCAN+rVV10."}, {"quantity": "reaction energy", "definition": "The energy of the products apart less that of the reactants apart. It's negative where the step releases energy. The surface after was relaxed from this path's end, and may not be in its lowest form.", "eV": {"r²SCAN+rVV10": -1.58, "HSE06-D3(BJ)": -1.81, "rev-vdW-DF2": -1.37, "RPBE": 0.39, "ωB97M-V": -1.74}, "agreement": "The slab's 4 methods with dispersion agree on the sign, and span 0.44 eV, or 28% of r²SCAN+rVV10's value. RPBE, without dispersion, has the opposite sign to r²SCAN+rVV10."}, {"quantity": "reaction energy to the lowest product found", "definition": "The same equation's energy, to the lowest product of a separate search over sites and conformers, which a learned potential proposed and DFT relaxed. No path to that product was calculated. This case's series take this value. Its route or site, before it relaxed: at an OH bonded to two Al, with the proton of a neighbour, an OH bonded to two Al. In it O114 is bonded to Al110, Al100 and Hf155; O128 is bonded to H151, Al109, Al100 and Hf155; Hf155 is bonded to O114, N173, N203, N188, O128 and O121.", "eV": {"r²SCAN+rVV10": -1.99, "HSE06-D3(BJ)": -2.23, "rev-vdW-DF2": -1.7, "RPBE": 0.24, "ωB97M-V": -2.2}, "agreement": "The slab's 4 methods with dispersion agree on the sign, and span 0.53 eV, or 27% of r²SCAN+rVV10's value. RPBE, without dispersion, has the opposite sign to r²SCAN+rVV10."}, {"quantity": "reaction energy before anything leaves", "definition": "The energy of the path's end less that of the reactants apart.", "eV": {"r²SCAN+rVV10": -0.52, "HSE06-D3(BJ)": -0.63, "rev-vdW-DF2": -0.29, "RPBE": 2.78, "ωB97M-V": -0.66}, "agreement": "The slab's 4 methods with dispersion agree on the sign, and span 0.37 eV, or 71% of r²SCAN+rVV10's value. RPBE, without dispersion, has the opposite sign to r²SCAN+rVV10."}, {"quantity": "desorption energy of what leaves", "definition": "The energy of the products apart less that of the path's end. It includes the surface's relaxation afterwards, and no barrier to it was searched for.", "eV": {"r²SCAN+rVV10": -1.06, "HSE06-D3(BJ)": -1.18, "rev-vdW-DF2": -1.08, "RPBE": -2.39, "ωB97M-V": -1.08}, "agreement": "The slab's 4 methods with dispersion agree on the sign, and span 0.12 eV, or 11% of r²SCAN+rVV10's value. RPBE, without dispersion, has the same sign as r²SCAN+rVV10."}], "rate_constants": {"about": "log₁₀ of rates in s⁻¹ over one saddle at one site, by harmonic transition-state theory. Each takes its method's energies, and r²SCAN+rVV10's quantum vibrations of the atoms that the zero-point terms cover, with those under 50 cm⁻¹ raised to that. The spread is that of the methods with dispersion. It isn't the whole error, since tunnelling, other paths, anharmonic motion and the other atoms' entropy are left out. None is given where a barrier is too low for the theory, or from a molecule that the method binds by under 3kT. They haven't been checked against measurements, and aren't rates of growth or etching.", "tables": [{"of": "From the adsorbed complex over the saddle. The molecule can desorb instead, so this doesn't rank gases by how readily they react.", "rates": [{"celsius": 100, "log10_per_second": {"r²SCAN+rVV10": 4.4, "HSE06-D3(BJ)": 3.9, "rev-vdW-DF2": 3.9, "RPBE": null, "ωB97M-V": 4.2}, "spread_in_decades": 0.5}, {"celsius": 200, "log10_per_second": {"r²SCAN+rVV10": 6.2, "HSE06-D3(BJ)": 5.7, "rev-vdW-DF2": 5.8, "RPBE": null, "ωB97M-V": 6.0}, "spread_in_decades": 0.5}, {"celsius": 300, "log10_per_second": {"r²SCAN+rVV10": 7.3, "HSE06-D3(BJ)": 6.9, "rev-vdW-DF2": 7.0, "RPBE": null, "ωB97M-V": 7.2}, "spread_in_decades": 0.4}, {"celsius": 400, "log10_per_second": {"r²SCAN+rVV10": 8.1, "HSE06-D3(BJ)": 7.8, "rev-vdW-DF2": 7.8, "RPBE": null, "ωB97M-V": 8.0}, "spread_in_decades": 0.3}]}]}, "states": {"about": "All of these are r²SCAN+rVV10's, unless a key names another method. An atom's number is its place in the cell, and a bonded neighbour is any atom within about 1.3 times the sum of the covalent radii, which at a saddle can be a mere contact. Energies count from the surface before the step, with any arriving gas far away. An imaginary wavenumber is from DFT's curvature along a direction that the optimiser's model gave, so its size is a lower limit. Stiff vibrations are the harmonic ones above 1300 cm⁻¹, of the atoms around the reacting bonds alone. A slab's gap and edges are those of the whole thin slab at its k-points, surface states and underside included, so they aren't the material's own. Where a molecule has no bound empty level, its LUMO is a state of its box. The dipole is the whole cell's, and is positive where its positive end is on top.", "in_order": [{"state": "the surface before the step", "is": "a minimum", "lengths_Å": {"O121–H141": 0.96}, "stiff_vibrations_per_cm": [3837, 3897], "bonded_neighbours_Å": {"O114": "H135 0.96, Al110 1.83, Al100 1.94", "O121": "H141 0.96, Al107 1.82, Al100 1.93", "H141": "O121 0.96"}, "bader_charges_e": {"O114": -1.43, "O121": -1.44, "H141": 0.57}, "gap_eV": {"r²SCAN+rVV10": 5.0, "HSE06-D3(BJ)": 5.69}, "band_edges_from_the_vacuum_eV": {"r²SCAN+rVV10": {"highest_filled": -5.57, "lowest_empty": -0.57}, "HSE06-D3(BJ)": {"highest_filled": -6.32, "lowest_empty": -0.63}}, "dipole_e_Å": 0.84}, {"state": "the arriving gas", "is": "a molecule of HfC₁₆H₄₀N₄", "lengths_Å": {"Hf155–N173": 2.04}, "bonded_neighbours_Å": {"Hf155": "N173 2.04, N188 2.04, N158 2.04, N203 2.05, C187 2.83", "N173": "C172 1.46, C174 1.46, Hf155 2.04"}, "bader_charges_e": {"Hf155": 2.4, "N173": -1.26}, "homo_lumo_gap_eV": {"r²SCAN+rVV10": 4.25, "HSE06-D3(BJ)": 4.66}}, {"state": "the adsorbed complex", "is": "a minimum off the path, the lowest that was found with the gas whole, which may lie at another site", "energy_eV": -1.21, "lengths_Å": {"Hf155–N173": 2.03, "C157–H135": 2.43, "H169–O128": 2.36}, "bonded_neighbours_Å": {"O128": "H151 0.97, Al109 1.82, Al100 1.92", "H135": "O114 0.96", "Hf155": "N173 2.03, N158 2.04, N203 2.05, N188 2.06, C187 2.86", "C157": "H164 1.10, H165 1.10, N158 1.45, C156 1.53", "H169": "C160 1.09", "N173": "C172 1.45, C174 1.46, Hf155 2.03"}, "bader_charges_e": {"O128": -1.5, "H135": 0.57, "Hf155": 2.4, "C157": 0.4, "H169": 0.04, "N173": -1.26, "sum over the atoms from the gas": 0.0}, "gap_eV": {"r²SCAN+rVV10": 3.91, "HSE06-D3(BJ)": 4.41}, "dipole_e_Å": 0.89}, {"state": "the path's start", "is": "a minimum", "energy_eV": -0.78, "lengths_Å": {"H141–N173": 1.92, "Hf155–O114": 2.41, "O121–H141": 0.99, "Hf155–N173": 2.13}, "other_bonds_since_the_reactants": "Al100–O114 parted"}, {"state": "the saddle", "is": "a saddle", "energy_eV": -0.51, "lengths_Å": {"H141–N173": 1.22, "Hf155–O114": 2.25, "O121–H141": 1.33, "Hf155–N173": 2.28}, "angles_deg": {"O121–H141–N173": 175, "Hf155–N173–H141": 108, "N173–Hf155–O114": 79}, "imaginary_wavenumber_per_cm": 524, "bonded_neighbours_Å": {"O114": "H135 0.98, Al110 1.91, Hf155 2.25", "O121": "Al107 1.77, Al100 1.82", "H141": "N173 1.22", "Hf155": "N203 2.08, N188 2.09, N158 2.11, N173 2.28, O114 2.25", "N173": "H141 1.22, C174 1.48, C172 1.49, Hf155 2.28"}, "bader_charges_e": {"O114": -1.42, "O121": -1.58, "H141": 0.55, "Hf155": 2.5, "N173": -1.2}, "gap_eV": {"r²SCAN+rVV10": 3.58, "HSE06-D3(BJ)": 4.13}, "dipole_e_Å": 0.67, "other_bonds_since_the_reactants": "Al100–O114 parted"}, {"state": "the path's end", "is": "a minimum", "energy_eV": -0.52, "lengths_Å": {"H141–N173": 1.11, "Hf155–O114": 2.23, "O121–H141": 1.52, "Hf155–N173": 2.31}, "bonded_neighbours_Å": {"O114": "H135 0.98, Al110 1.92, Hf155 2.23", "O121": "Al107 1.76, Al100 1.80", "H141": "N173 1.11", "Hf155": "N203 2.07, N188 2.08, N158 2.12, N173 2.31, O114 2.23, C187 2.87", "N173": "H141 1.11, C174 1.48, C172 1.49, Hf155 2.31"}, "bader_charges_e": {"O114": -1.41, "O121": -1.61, "H141": 0.53, "Hf155": 2.5, "N173": -1.19}, "gap_eV": {"r²SCAN+rVV10": 3.62, "HSE06-D3(BJ)": 4.15}, "dipole_e_Å": 0.78, "other_bonds_since_the_reactants": "Al100–O114 parted"}, {"state": "the surface after the step", "is": "a minimum", "lengths_Å": {"Hf155–O114": 1.99}, "stiff_vibrations_per_cm": [3833], "bonded_neighbours_Å": {"O114": "Al110 1.84, Al100 1.98, Hf155 1.99", "O121": "H135 0.96, Al107 1.82, Al100 1.90", "Hf155": "O114 1.99, O129 2.48, N158 2.07, N188 2.10, N203 2.12"}, "bader_charges_e": {"O114": -1.52, "O121": -1.46, "Hf155": 2.52}, "gap_eV": {"r²SCAN+rVV10": 3.75, "HSE06-D3(BJ)": 4.3}, "band_edges_from_the_vacuum_eV": {"r²SCAN+rVV10": {"highest_filled": -4.5, "lowest_empty": -0.75}, "HSE06-D3(BJ)": {"highest_filled": -5.09, "lowest_empty": -0.79}}, "dipole_e_Å": 0.69, "other_bonds_since_the_reactants": "O121–H135 and O129–Hf155 formed, and O114–H135 parted"}, {"state": "the leaving gas", "is": "a molecule of C₄H₁₁N", "lengths_Å": {"H141–N173": 1.02}, "bonded_neighbours_Å": {"H141": "N173 1.02", "N173": "H141 1.02, C174 1.46, C172 1.46"}, "bader_charges_e": {"H141": 0.33, "N173": -1.04}, "homo_lumo_gap_eV": {"r²SCAN+rVV10": 5.15, "HSE06-D3(BJ)": 5.58}}]}, "structures": {"about": "Positions in Å of the reacting groups and the atoms that hold them, with the vacuum along +z. The slab is periodic in its plane, so two bonded atoms may be printed a cell apart. The minima and saddles are r²SCAN+rVV10's.", "the path's start": "Al100 1.79 5.09 11.27; Al107 -0.90 4.71 11.73; Al110 2.66 7.81 11.81; O114 1.73 6.84 13.14; O121 0.67 4.35 12.57; H135 2.27 6.03 13.28; H141 0.81 4.62 13.51; Hf155 1.52 7.02 15.53; C156 -0.54 7.62 19.33; C157 0.53 8.20 18.40; N158 1.27 7.23 17.60; C159 1.97 6.26 18.44; C160 2.78 6.83 19.60; H161 -1.34 7.14 18.77; H162 -0.13 6.89 20.03; H163 -0.98 8.42 19.93; H164 0.04 8.90 17.72; H165 1.22 8.80 19.01; H166 1.28 5.50 18.84; H167 2.66 5.71 17.79; H168 3.46 7.62 19.27; H169 2.15 7.24 20.39; H170 3.39 6.04 20.05; C171 1.40 2.50 15.57; C172 1.84 3.94 15.85; N173 0.91 4.99 15.39; C174 -0.49 4.63 15.62; C175 -0.91 4.50 17.08; H176 2.25 1.83 15.77; H177 1.09 2.37 14.54; H178 0.58 2.18 16.22; H179 2.03 4.01 16.93; H180 2.79 4.10 15.35; H181 -0.71 3.68 15.12; H182 -1.12 5.37 15.12; H183 -0.71 5.43 17.62; H184 -0.36 3.71 17.59; H185 -1.97 4.27 17.16; C186 -2.39 9.06 15.62; C187 -1.24 8.05 15.56; N188 0.11 8.60 15.30; C189 0.24 10.03 15.58; C190 1.69 10.46 15.67; H191 -2.33 9.68 16.51; H192 -2.42 9.71 14.75; H193 -3.34 8.51 15.68; H194 -1.46 7.32 14.77; H195 -1.26 7.48 16.51; H196 -0.25 10.30 16.53; H197 -0.29 10.61 14.81; H198 2.26 10.08 14.81; H199 1.77 11.55 15.68; H200 2.15 10.09 16.58; C201 5.10 9.17 15.88; C202 4.22 8.16 16.61; N203 3.59 7.17 15.74; C204 4.55 6.15 15.31; C205 5.14 5.26 16.41; H206 5.89 8.67 15.30; H207 5.59 9.84 16.59; H208 4.50 9.78 15.20; H209 4.83 7.66 17.38; H210 3.44 8.69 17.15; H211 5.40 6.60 14.77; H212 4.07 5.50 14.57; H213 5.80 4.51 15.96; H214 4.36 4.73 16.96; H215 5.73 5.82 17.13", "the saddle": "Al100 1.76 5.05 11.29; Al107 -0.86 4.71 11.76; Al110 2.67 7.80 11.81; O114 1.79 6.87 13.23; O121 0.68 4.42 12.60; H135 2.24 6.00 13.25; H141 0.79 4.72 13.89; Hf155 1.56 7.03 15.46; C156 -0.51 7.37 19.31; C157 0.54 7.99 18.38; N158 1.31 7.07 17.56; C159 2.07 6.13 18.38; C160 2.81 6.71 19.58; H161 -1.34 6.93 18.74; H162 -0.10 6.59 19.94; H163 -0.93 8.14 19.96; H164 0.04 8.71 17.73; H165 1.22 8.59 19.01; H166 1.42 5.31 18.74; H167 2.81 5.66 17.73; H168 3.43 7.56 19.30; H169 2.14 7.04 20.38; H170 3.46 5.94 20.00; C171 1.40 2.45 15.53; C172 1.81 3.92 15.62; N173 0.82 4.91 15.10; C174 -0.56 4.55 15.49; C175 -0.83 4.52 16.98; H176 2.27 1.83 15.74; H177 1.02 2.20 14.54; H178 0.64 2.19 16.27; H179 2.06 4.15 16.66; H180 2.72 4.06 15.02; H181 -0.78 3.56 15.08; H182 -1.23 5.25 14.98; H183 -0.56 5.47 17.44; H184 -0.27 3.74 17.49; H185 -1.90 4.33 17.16; C186 -2.30 9.05 15.58; C187 -1.14 8.05 15.54; N188 0.22 8.63 15.34; C189 0.33 10.04 15.66; C190 1.78 10.50 15.70; H191 -2.25 9.68 16.47; H192 -2.32 9.70 14.70; H193 -3.24 8.50 15.62; H194 -1.32 7.33 14.73; H195 -1.18 7.48 16.48; H196 -0.12 10.28 16.64; H197 -0.23 10.65 14.94; H198 2.32 10.16 14.81; H199 1.84 11.59 15.75; H200 2.29 10.10 16.58; C201 5.13 9.12 15.95; C202 4.24 8.09 16.64; N203 3.62 7.13 15.73; C204 4.58 6.13 15.26; C205 5.14 5.18 16.31; H206 5.93 8.64 15.38; H207 5.61 9.78 16.68; H208 4.54 9.74 15.27; H209 4.84 7.57 17.40; H210 3.45 8.60 17.19; H211 5.44 6.62 14.76; H212 4.11 5.54 14.48; H213 5.85 4.49 15.84; H214 4.36 4.58 16.78; H215 5.68 5.70 17.11", "the path's end": "Al100 1.75 5.04 11.28; Al107 -0.85 4.72 11.77; Al110 2.67 7.80 11.82; O114 1.80 6.88 13.27; O121 0.68 4.42 12.59; H135 2.19 5.98 13.26; H141 0.79 4.78 14.06; Hf155 1.60 7.10 15.48; C156 -0.47 7.43 19.33; C157 0.57 8.06 18.40; N158 1.35 7.14 17.58; C159 2.12 6.20 18.40; C160 2.86 6.79 19.60; H161 -1.30 7.00 18.77; H162 -0.05 6.65 19.97; H163 -0.89 8.20 19.99; H164 0.07 8.76 17.75; H165 1.25 8.66 19.02; H166 1.48 5.38 18.78; H167 2.86 5.73 17.76; H168 3.47 7.65 19.31; H169 2.19 7.12 20.40; H170 3.52 6.03 20.02; C171 1.40 2.50 15.55; C172 1.80 3.97 15.68; N173 0.81 4.95 15.15; C174 -0.57 4.61 15.56; C175 -0.82 4.58 17.05; H176 2.27 1.88 15.78; H177 1.05 2.27 14.55; H178 0.62 2.23 16.26; H179 2.02 4.19 16.72; H180 2.71 4.13 15.09; H181 -0.80 3.62 15.14; H182 -1.24 5.31 15.05; H183 -0.51 5.52 17.51; H184 -0.28 3.78 17.54; H185 -1.89 4.43 17.25; C186 -2.26 9.10 15.58; C187 -1.09 8.11 15.55; N188 0.26 8.70 15.36; C189 0.37 10.12 15.68; C190 1.81 10.58 15.71; H191 -2.22 9.73 16.46; H192 -2.29 9.73 14.69; H193 -3.20 8.54 15.62; H194 -1.26 7.39 14.74; H195 -1.13 7.54 16.49; H196 -0.08 10.35 16.66; H197 -0.21 10.71 14.96; H198 2.34 10.24 14.81; H199 1.87 11.67 15.75; H200 2.33 10.19 16.59; C201 5.17 9.17 15.95; C202 4.28 8.14 16.65; N203 3.65 7.19 15.74; C204 4.60 6.18 15.26; C205 5.16 5.23 16.32; H206 5.97 8.68 15.38; H207 5.66 9.82 16.68; H208 4.59 9.79 15.27; H209 4.87 7.62 17.41; H210 3.49 8.67 17.20; H211 5.46 6.66 14.76; H212 4.12 5.59 14.49; H213 5.87 4.54 15.85; H214 4.38 4.62 16.78; H215 5.70 5.75 17.12"}, "notes_on_the_results": {"doubts": ["The path's start lies 0.43 eV above the adsorbed complex. No path up to it was converged, so a higher saddle may lie there. Or a much easier way may start from that complex.", "What leaves is still bonded at the path's end (Hf155–N173), yet its leaving costs little or nothing. The surface's rearrangement afterwards probably hides that cost, so the desorption energy and the largest rise may be far too low.", "By the surface after the step, O114–H135 parted too. The equation doesn't show that, and the energies include it."]}, "run_times": ["search for the step's paths with the learned potential PET-MAD and D3(BJ) (215 atoms): 25,381 s on 16 vCPUs (AMD EPYC).", "first guesses at the step's saddles with the learned potential PET-MAD and D3(BJ) (215 atoms): 2,894 s on 16 vCPUs (AMD EPYC).", "searches for saddles and their ends with a learned potential, and not DFT, 3 runs (215 atoms): 41 to 323 s each on one shared H100.", "turning groups about their bonds, with no energies: 7 s on 4 vCPUs (AMD EPYC).", "relaxations with a learned potential, and not DFT, 2 runs (199 to 215 atoms): 44 to 83 s each on one shared H100.", "checks of the proposed structures with the learned potential PET-MAD and D3(BJ), 2 runs (215 atoms): 75 to 752 s each on 8 vCPUs (AMD EPYC).", "r²SCAN+rVV10 relaxation in our DFT code, with the learned potential PET-MAD choosing the steps, 10 runs (154 to 215 atoms): 34 to 340 s each on 16 vCPUs (AMD EPYC).", "r²SCAN+rVV10 single point in our DFT code, with a search for lower electronic states, 13 runs (154 to 215 atoms): 51 to 205 s each on 16 vCPUs (AMD EPYC, Intel Xeon).", "r²SCAN+rVV10 relaxation of a molecule in our DFT code, with the learned potential PET-MAD choosing the steps (61 atoms): 201 s on 16 vCPUs (AMD EPYC).", "r²SCAN+rVV10 single point of a molecule in our DFT code, with a search for lower electronic states (61 atoms): 147 s on 16 vCPUs (AMD EPYC).", "r²SCAN+rVV10 search for saddles and their ends in our DFT code, with the learned potential PET-MAD choosing the steps (215 atoms): 2,200 s on 16 vCPUs (AMD EPYC).", "search for the lowest product with the learned potential PET-MAD and D3(BJ) (215 atoms): 703 s on 16 vCPUs (AMD EPYC).", "r²SCAN+rVV10 relaxation of a molecule in our DFT code, with the learned potential PET-MAD choosing the steps, 2 runs (16 atoms): 33 to 35 s each on 8 vCPUs (AMD EPYC).", "r²SCAN+rVV10 single point of a molecule in our DFT code, with a search for lower electronic states, 2 runs (16 atoms): 33 to 37 s each on 8 vCPUs (AMD EPYC).", "rev-vdW-DF2 single point in our DFT code, with a search for lower electronic states, 2 runs (154 to 199 atoms): 34 to 121 s each on 16 vCPUs (AMD EPYC).", "RPBE single point in our DFT code, with a search for lower electronic states, 2 runs (154 to 199 atoms): 23 to 46 s each on 16 vCPUs (AMD EPYC).", "HSE06-D3(BJ) single point in our DFT code, with a search for lower electronic states, 2 runs (154 to 199 atoms): 14 to 17 s each on one H200.", "ωB97M-V single point in our DFT code, with a search for lower electronic states, 2 runs (154 to 199 atoms): 26 to 31 s each on one H200.", "rev-vdW-DF2 single point of a molecule in our DFT code, with a search for lower electronic states (61 atoms): 42 s on 16 vCPUs (AMD EPYC).", "RPBE single point of a molecule in our DFT code, with a search for lower electronic states (61 atoms): 34 s on 16 vCPUs (AMD EPYC).", "HSE06-D3(BJ) single point of a molecule in our DFT code, with a search for lower electronic states (61 atoms): 15 s on one H200.", "ωB97M-V single point of a molecule in our DFT code, with a search for lower electronic states (61 atoms): 46 s on one H200.", "rev-vdW-DF2 single point of a molecule in our DFT code, with a search for lower electronic states (16 atoms): 27 s on 8 vCPUs (AMD EPYC).", "RPBE single point of a molecule in our DFT code, with a search for lower electronic states (16 atoms): 23 s on 8 vCPUs (AMD EPYC).", "HSE06-D3(BJ) single point of a molecule in our DFT code, with a search for lower electronic states (16 atoms): 36 s on 8 vCPUs (AMD EPYC).", "ωB97M-V single point of a molecule in our DFT code, with a search for lower electronic states (16 atoms): 112 s on 8 vCPUs (AMD EPYC).", "rev-vdW-DF2 single points on 4 structures in our DFT code, with a search for lower electronic states (215 atoms): 246 s on 16 vCPUs (AMD EPYC).", "RPBE single points on 4 structures in our DFT code, with a search for lower electronic states (215 atoms): 187 s on 16 vCPUs (AMD EPYC).", "HSE06-D3(BJ) single points on 4 structures in our DFT code, with a search for lower electronic states (215 atoms): 54 s on one H200.", "ωB97M-V single points on 4 structures in our DFT code, with a search for lower electronic states (215 atoms): 98 s on one H200.", "r²SCAN+rVV10 force constants by finite differences in our DFT code, 6 runs (61 to 215 atoms): 377 to 1,017 s each on 16 vCPUs (AMD EPYC).", "r²SCAN+rVV10 force constants by finite differences in our DFT code (16 atoms): 225 s on 8 vCPUs (AMD EPYC)."]}